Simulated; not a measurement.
{"formula": "Ca2ZnFeSi4O12", "space_group": "C2", "property": "band gap", "method": {"name": "HSE06, without phonons or spin–orbit coupling", "program": "dft", "known_error": "In our tests on 44 magnetic insulators of 3d metals, HSE06 missed the measured gap, mostly an edge of absorption, by 0.7 eV on average, and was usually too wide."}, "notes": ["Whether the gap is direct is judged in the zone of the magnetic cell, which is twice as large as the crystal's primitive cell and folds its bands.", "Excitations within a partly filled d shell can absorb light far below this gap.", "The remaining notes are on the crystal's structure and ground state.", "r²SCAN+U can choose the wrong magnetic order, or give one to a crystal that really has none."], "values": {"band_gap_eV": 3.54, "gap_type": "direct", "least_direct_gap_eV": 3.54, "sizes_of_the_largest_moments_within_atomic_spheres_μB": {"Fe": 3.48}}, "structure": {"cell": {"a": 9.825, "b": 8.993, "c": 5.261, "beta": 105.33}, "sites": [["Ca", "2a", 0, 0, 0], ["Ca", "2b", 0, 0.5988, 0.5], ["Zn", "2a", 0, 0.3922, 0], ["Fe", "2b", 0, 0.2059, 0.5], ["Si", "4c", 0.2124, 0.705, 0.0168], ["Si", "4c", 0.2131, 0.89, 0.5185], ["O", "4c", 0.1174, 0.3891, 0.3956], ["O", "4c", 0.1186, 0.2093, 0.9032], ["O", "4c", 0.138, 0.5495, 0.9254], ["O", "4c", 0.1377, 0.0445, 0.427], ["O", "4c", 0.1491, 0.8165, 0.7543], ["O", "4c", 0.1509, 0.7782, 0.2561]], "relaxed_in": "r²SCAN+U (U = 2.5 eV on Fe)", "starting_structure": "a calculated one from the Materials Project"}, "ground_state": {"method": "r²SCAN+U", "program": "dft", "energy_above_hull_meV_per_atom": 6, "band_gap_eV": 3.03, "magnetic_order": "antiferromagnetic"}, "run_times": {"this_property": ["HSE06 single point with band energies (40 atoms, 16 k-points, bands at 5 k-points, spin-polarised): 2.3 min on 16 vCPUs (AMD EPYC)."]}}